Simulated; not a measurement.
{"formula": "Li5CeTe4", "space_group": "Immm", "property": "magnetic ground state among collinear orders", "method": {"name": "r²SCAN+rVV10", "program": "dft", "known_error": "On compounds of Ce, Yb and the actinides in our tests, it told rightly whether a magnet has a net moment or is an antiferromagnet in 29 of 41, and gave moments to 30 of 43 that have no magnetic order."}, "notes": ["The moments are spins alone, and a site's is that within a sphere whose radius is about 0.4 of its atom's shortest bond.", "The values with spin–orbit coupling rest on a further run, with no atom moved and the spins started along c. All the others leave it out. A small change in Ce's spin doesn't show that the coupling matters little.", "r²SCAN leaves the 4f electron of trivalent Ce at the Fermi level, which can make an insulator a metal. A partly filled 4f shell has several states in r²SCAN, and a calculation can end in one that is up to 0.1 eV per atom above the lowest.", "The moment on Ce is the spin alone, without the orbital moment, which opposes the spin and is usually larger."], "caution": "Some of these results are doubtful; see the notes after them.", "values": {"magnetic_order": "antiferromagnetic", "kind_of_order_is_decided_in_this_method": true, "net_moment_μB_per_formula_unit": 0.0, "site_moments_μB": {"Ce": [1.04, -1.04]}, "with_spin_orbit": {"sizes_of_spin_moments_μB": {"Ce": 1.03}}, "without_it_on_the_same_k_points": {"sizes_of_spin_moments_μB": {"Ce": 1.04}}, "list_of_orders": [{"order": "the ground state's order (spins opposed in all of the Ce–Ce pairs at 4.48 Å, all at 8.19 Å and half at 8.79 Å)", "energy_meV_per_magnetic_atom": -1.0}, {"order": "spins opposed in all of the Ce–Ce pairs at 4.48 Å, none at 8.19 Å and half at 8.79 Å", "energy_meV_per_magnetic_atom": -0.9}, {"order": "spins opposed in none of the Ce–Ce pairs at 4.48 Å, all at 8.19 Å and half at 8.79 Å", "energy_meV_per_magnetic_atom": -0.5}, {"order": "spins opposed in none of the Ce–Ce pairs at 4.48 Å, none at 8.19 Å and all at 8.79 Å", "energy_meV_per_magnetic_atom": -0.1}, {"order": "parallel spins", "energy_meV_per_magnetic_atom": 0}]}, "structure": {"cell": {"a": 4.484, "b": 8.185, "c": 14.897}, "sites": [["Li", "2a", 0, 0, 0], ["Li", "8l", 0, 0.2007, 0.3181], ["Ce", "2d", 0.5, 0, 0.5], ["Te", "4h", 0, 0.2698, 0.5], ["Te", "4j", 0.5, 0, 0.2809]], "relaxed_in": "r²SCAN+rVV10", "starting_structure": "a calculated one from the Alexandria database"}, "ground_state": {"method": "r²SCAN+rVV10", "program": "dft", "energy_above_hull_meV_per_atom": 49}, "notes_on_the_results": {"notes": ["By their coarse meshes of k-points, the list's energies can be several meV off.", "Spins are opposed in all of the Ce–Ce pairs at 4.48 Å. The spins form alternating (110) layers, 3.9 Å apart.", "This is the lowest state found from six collinear starts. The list's distances and energies, per Ce, are from rougher runs with fewer k-points, on the structure relaxed from parallel spins. With the full k-points, and relaxed only where that promised a gain, this state lies 1.1 meV per Ce below parallel spins. Relaxing this order promised next to no gain, so its structure is the one to which the parallel start relaxed. The list leaves out the state without moments, which lies at +693.", "Beside the open 4f shell of trivalent Ce, the gap in r²SCAN+rVV10 usually opens at the 4f levels, and one of this size was typically a third of HSE06's in our tests."]}}